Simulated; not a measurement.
{"formula": "RbTbP4O12", "space_group": "P2_1/c", "property": "orbital make-up of the electronic states", "method": {"name": "r²SCAN, with Löwdin's projections of the states", "program": "our DFT code", "known_error": "In our tests on 61 crystals, our DFT code and VASP agreed within 0.05 eV on a centre and 1 point on a share nine times in ten, but another choice of orbitals often changes a share by 10 to 60% of itself, and typically moves a centre by 0.1 eV, or by 0.3 for an early metal's d and 0.7 for a metal's p."}, "notes": ["Our DFT code projects the states on free atoms' orbitals, made orthogonal by Löwdin's method, and our own script averages over energy, so counts and shares are approximate.", "A shell's centre is the mean energy of the middle 80% of its filled states, over all its element's atoms, and its marks are the means around their 10% and 90% points. Its count includes its share of the bonds, so a formally empty shell has one too.", "What a shell has below the lowest energy that is counted, as in the 2s bands of N, O and F, is left out, so its count can be short.", "Energies are from the valence-band top, and states are counted down to −12 eV, or −17 for Rb 4p. A shell may have gaps between its marks, so its centre is a mean and needn't be a level. Weight in a distant band can pull a mark far out, and the centre too.", "The shares of the highest filled and the lowest empty state are means over any states that are degenerate with them. Those within 0.3 eV can differ, since a flatter band nearby can outweigh that state.", "The d shell of Tb is wide enough to take in part of the neighbours' states, so its weight in the filled states can be too high.", "These states are calculated without spin–orbit coupling, which would split Rb 4p.", "The remaining notes are on the crystal's structure and ground state.", "Tb is calculated as trivalent, with its 4f electrons held in the core, so their moment and levels are left out. Its PAW file is pslibrary's, regenerated with an added f projector that was set by agreement with VASP.", "Tb's filled 4f level can really lie above the anions' bands, and narrow the gap greatly.", "The gap in r²SCAN is usually too narrow, unless a real 4f level lies inside it."], "caution": "Some of these results are doubtful; see the notes after them.", "values": {"filled_shells": {"Rb 4p": {"electrons_per_atom": 6.0, "centre_eV": -8.06, "lower_mark_eV": -8.1, "upper_mark_eV": -7.9}, "Tb 5d": {"electrons_per_atom": 1.1, "centre_eV": -3.43, "lower_mark_eV": -5.8, "upper_mark_eV": -0.9}, "P 3p": {"electrons_per_atom": 1.1, "centre_eV": -5.4, "lower_mark_eV": -9.8, "upper_mark_eV": -1.7}, "O 2p": {"electrons_per_atom": 5.0, "centre_eV": -2.63, "lower_mark_eV": -6.8, "upper_mark_eV": -0.4}}, "shares_within_0.3_eV_of_the_valence_band_top_percent": {"O 2p": 97, "P 3p": 1, "the rest": 2}, "shares_within_0.3_eV_of_the_conduction_band_bottom_percent": {"Tb 5d": 6, "O 2p": 4, "P 3p": 1, "the rest": 88}, "shares_of_the_highest_filled_state_percent": {"O 2p": 98, "P 3p": 1, "the rest": 2}, "shares_of_the_lowest_empty_state_percent": {"Tb 5d": 4, "O 2p": 3, "P 3p": 1, "the rest": 92}}, "structure": {"cell": {"a": 10.315, "b": 8.901, "c": 12.785, "beta": 124.52}, "sites": [["Rb", "4e", 0.2366, 0.0651, 0.0431], ["Tb", "4e", 0.3158, 0.7276, 0.8171], ["P", "4e", 0.0248, 0.0247, 0.2782], ["P", "4e", 0.1981, 0.609, 0.0235], ["P", "4e", 0.3245, 0.1716, 0.3651], ["P", "4e", 0.3881, 0.0934, 0.7414], ["O", "4e", 0.0376, 0.5478, 0.8992], ["O", "4e", 0.0711, 0.586, 0.7172], ["O", "4e", 0.1339, 0.5934, 0.3033], ["O", "4e", 0.1546, 0.1562, 0.3421], ["O", "4e", 0.162, 0.711, 0.0961], ["O", "4e", 0.2663, 0.0486, 0.5962], ["O", "4e", 0.2778, 0.2089, 0.7543], ["O", "4e", 0.2989, 0.666, 0.9833], ["O", "4e", 0.3694, 0.0295, 0.3322], ["O", "4e", 0.4249, 0.5393, 0.3246], ["O", "4e", 0.4286, 0.243, 0.4916], ["O", "4e", 0.4792, 0.679, 0.7443]], "relaxed_in": "r²SCAN", "starting_structure": "a measured one from the Crystallography Open Database"}, "ground_state": {"method": "r²SCAN", "program": "our DFT code", "energy_above_hull_meV_per_atom": 0, "magnetic_order_without_4f_moments": "none"}, "notes_on_the_results": {"notes": ["The highest energy at which Rb 4p holds most of the states is −7.97 eV, and the next band begins 0.15 eV above that.", "The rest of the states lies in shells that aren't named, such as most elements' outer s, or in no orbital, as between the atoms. At the conduction-band bottom it is so large that the named shells are a poor description. Most metals' empty p shells aren't projected on, so their neighbours' counts and shares take in part of that weight."]}, "run_times": {"this_property": ["Our DFT code, r²SCAN single point with density of states (72 atoms, 3×3×3 k-mesh, 252-point k-mesh for the density of states): 7.0 min on 16 vCPUs (Intel Xeon)."]}}